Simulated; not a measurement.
{"formula": "MgAl2O4", "space_group": "R3m", "property": "Bader charges", "method": {"name": "r²SCAN, with Bader's analysis of the density", "program": "our DFT code", "known_error": "In our tests on over 100 crystals, our DFT code's and VASP's mean charges of an element differed by 0.01 e in the median, and by about 0.3 e at most, in perchlorates, where our DFT code's match a calculation with all the electrons."}, "notes": ["A Bader charge is not an oxidation state: in a salt it's usually smaller, and in an alloy it also counts how the atoms share the space.", "Our own script averages the atoms' charges, and gives any maximum of the density on a bond between two like atoms of a non-metal or metalloid to those atoms.", "The remaining notes are on the crystal's structure and ground state.", "The gap in r²SCAN is typically 20 to 30% too narrow, by our tests."], "structure": {"cell": {"a": 5.71, "c": 70.061}, "sites": [["Mg", "3a", 0, 0, 0], ["Mg", "3a", 0, 0, 0.0481], ["Mg", "3a", 0, 0, 0.1238], ["Mg", "3a", 0, 0, 0.1991], ["Mg", "3a", 0, 0, 0.2494], ["Mg", "3a", 0, 0, 0.4484], ["Mg", "3a", 0, 0, 0.5994], ["Mg", "3a", 0, 0, 0.6489], ["Mg", "3a", 0, 0, 0.7234], ["Mg", "3a", 0, 0, 0.8493], ["Al", "3a", 0, 0, 0.3243], ["Al", "3a", 0, 0, 0.4001], ["Al", "3a", 0, 0, 0.5247], ["Al", "3a", 0, 0, 0.7995], ["Al", "3a", 0, 0, 0.9245], ["Al", "9b", 0.167, 0.833, 0.5577], ["Al", "9b", 0.1667, 0.8333, 0.9577], ["Al", "9b", 0.1691, 0.8309, 0.1577], ["Al", "9b", 0.1694, 0.8306, 0.3573], ["Al", "9b", 0.1712, 0.8288, 0.7575], ["O", "3a", 0, 0, 0.0762], ["O", "3a", 0, 0, 0.1707], ["O", "3a", 0, 0, 0.2769], ["O", "3a", 0, 0, 0.3741], ["O", "3a", 0, 0, 0.4768], ["O", "3a", 0, 0, 0.5715], ["O", "3a", 0, 0, 0.6761], ["O", "3a", 0, 0, 0.7732], ["O", "3a", 0, 0, 0.8769], ["O", "3a", 0, 0, 0.9717], ["O", "9b", 0.1485, 0.8515, 0.3065], ["O", "9b", 0.1477, 0.8523, 0.5069], ["O", "9b", 0.1487, 0.8513, 0.9066], ["O", "9b", 0.1528, 0.8472, 0.1055], ["O", "9b", 0.1539, 0.8461, 0.7049], ["O", "9b", 0.1698, 0.8302, 0.8091], ["O", "9b", 0.1734, 0.8266, 0.4092], ["O", "9b", 0.1844, 0.8156, 0.2085], ["O", "9b", 0.1849, 0.8151, 0.6084], ["O", "9b", 0.1874, 0.8126, 0.0085]], "relaxed_in": "r²SCAN", "starting_structure": "a calculated one from the Materials Project"}, "values": {"mean_charges_e": {"Mg": 1.74, "Al": 2.58, "O": -1.73}, "mean_basin_volumes_Å3": {"Mg": 4.8, "Al": 3.3, "O": 13.7}}, "ground_state": {"method": "r²SCAN", "program": "our DFT code", "energy_above_hull_meV_per_atom": 16, "magnetic_order": "none"}, "notes_on_the_results": {"notes": ["The remaining notes are on the crystal's structure and ground state.", "The crystal lies 16 meV per atom above another structure of this formula, a measured one (COD 9005807) in space group Fd-3m."]}, "run_times": {"this_property": ["Our DFT code, r²SCAN single point with Bader charges (70 atoms, 100 k-points): 51 s on 16 vCPUs (Intel Xeon)."]}}